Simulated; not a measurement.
{"formula": "AgBiP2O7", "space_group": "P2_1/c", "property": "electric field gradients and quadrupole couplings", "method": {"name": "r²SCAN", "program": "dft", "known_error": "In our tests on 74 crystals, 83 quadrupole couplings of various elements lay typically 10% from the measured ones, and within 25% four times in five, though small ones can be far off."}, "notes": ["The gradients are for atoms at rest. Vzz is the tensor's principal value of largest size. A coupling is the size of eQVzz/h, for the isotope's tabulated quadrupole moment Q (Stone, IAEA, INDC(NDS)-0833, 2021, and for Bi arXiv:2503.19488). A site's number counts its element's sites in the structure's order. The gradients are calculated with harder PAW data than usual, which can change the gradients at elements other than Bi by about a tenth.", "Spin–orbit coupling is left out, which can move the gradients at and beside Bi. In our tests it moved some heavy elements' by next to nothing, and Bi's in Bi₂Se₃ by over half.", "The remaining notes are on the crystal's structure and ground state.", "r²SCAN puts Cu's and Ag's filled d levels too high, so such a compound's gap is typically 0.8 to 1.5 eV too narrow, and can close.", "With spin–orbit coupling a gap in r²SCAN is usually too narrow, so it needn't be nearer the real one than the gap without."], "caution": "Some of these results are doubtful; see the notes after them.", "structure": {"cell": {"a": 5.294, "b": 8.83, "c": 13.609, "beta": 111.89}, "sites": [["Ag", "4e", 0.1137, 0.1035, 0.4272], ["Bi", "4e", 0.4232, 0.2247, 0.7349], ["P", "4e", 0.0943, 0.5122, 0.3226], ["P", "4e", 0.2711, 0.7435, 0.9664], ["O", "4e", 0.0061, 0.6633, 0.8985], ["O", "4e", 0.1297, 0.1575, 0.8296], ["O", "4e", 0.2099, 0.055, 0.2244], ["O", "4e", 0.2141, 0.578, 0.4409], ["O", "4e", 0.2562, 0.5803, 0.2611], ["O", "4e", 0.3269, 0.7241, 0.0831], ["O", "4e", 0.4921, 0.1983, 0.565]], "relaxed_in": "r²SCAN", "starting_structure": "a guess, made by putting other elements into another crystal's structure, and relaxing or resizing it with learned potentials"}, "values": {"sites": {"Ag": {"Vzz_1e21_V_per_m2": 7.08, "asymmetry": 0.97}, "Bi": {"Vzz_1e21_V_per_m2": -18.9, "asymmetry": 0.65, "Vzz_axis": "at 23° to its shortest bond (to O)", "isotope": "209Bi", "quadrupole_coupling_size_MHz": 193, "highest_NQR_line_MHz": 31.1}, "P1": {"Vzz_1e21_V_per_m2": 4.65, "asymmetry": 0.41}, "P2": {"Vzz_1e21_V_per_m2": 5.68, "asymmetry": 0.24}, "O1": {"Vzz_1e21_V_per_m2": 8.53, "asymmetry": 0.7, "isotope": "17O", "quadrupole_coupling_size_MHz": 5.28, "highest_NQR_line_MHz": 1.47}, "O2": {"Vzz_1e21_V_per_m2": 8.1, "asymmetry": 0.51, "isotope": "17O", "quadrupole_coupling_size_MHz": 5.01, "highest_NQR_line_MHz": 1.44}, "O3": {"Vzz_1e21_V_per_m2": 9.43, "asymmetry": 0.46, "isotope": "17O", "quadrupole_coupling_size_MHz": 5.84, "highest_NQR_line_MHz": 1.69}, "O4": {"Vzz_1e21_V_per_m2": 12.4, "asymmetry": 0.66, "isotope": "17O", "quadrupole_coupling_size_MHz": 7.7, "highest_NQR_line_MHz": 2.16}, "O5": {"Vzz_1e21_V_per_m2": 8.67, "asymmetry": 0.23, "isotope": "17O", "quadrupole_coupling_size_MHz": 5.37, "highest_NQR_line_MHz": 1.59}, "O6": {"Vzz_1e21_V_per_m2": 9.38, "asymmetry": 0.16, "isotope": "17O", "quadrupole_coupling_size_MHz": 5.81, "highest_NQR_line_MHz": 1.73}, "O7": {"Vzz_1e21_V_per_m2": 8.14, "asymmetry": 0.56, "isotope": "17O", "quadrupole_coupling_size_MHz": 5.04, "highest_NQR_line_MHz": 1.43}}}, "ground_state": {"method": "r²SCAN", "program": "dft", "energy_above_hull_meV_per_atom": 0, "magnetic_order": "none"}, "notes_on_the_results": {"notes": ["By Löwdin's projections, Bi's p orbital along the axis of Vzz holds 0.49 electrons, and the two across it 0.45 each on average. These counts move charge from anions to cations, so they compare only between sites with like neighbours, and to about 0.03 electron. In our tests an imbalance of under 0.2 electron followed the gradient poorly.", "Where the asymmetry is near 1, Vzz's sign and axis say little.", "The remaining notes are on the crystal's structure and ground state.", "The ground state's band edges weren't searched for again with spin–orbit coupling, so its gap with that may be too wide."]}, "run_times": {"this_property": ["r²SCAN single point with electric field gradients (44 atoms, 60 k-points, 800 eV cutoff): 52 s on 16 vCPUs (AMD EPYC).", "r²SCAN single point (44 atoms, 60 k-points): 27 s on 16 vCPUs (AMD EPYC).", "Together these used 21 vCPU-minutes."]}}